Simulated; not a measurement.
{"formula": "Pb2MnO4", "space_group": "P-42_1c", "property": "relaxed structure and ground state", "method": {"name": "RPBE", "program": "dft", "in_general": "The crystal is relaxed with density functional theory in a plane-wave PAW code, using RPBE, a GGA functional, with spin. DFT starts from a learned potential's guess (PET-MAD or PET-OMat) where that lies near the starting structure, and from the starting structure too where the guess goes far. A few collinear magnetic orders are tried wherever a moment survives, and the relaxation keeps the starting symmetry unless such an order lowers it. All this is at 0 K, for perfectly ordered crystals, without zero-point energy, spin–orbit coupling, a Hubbard U or long-range dispersion forces.", "caveats": ["Spin–orbit coupling, which is left out, may narrow this gap. In our tests on 186 insulators with lead, pooled over methods from PBE and r²SCAN to hybrids and G₀W₀, it took 0.3 eV off the gap in the median, and up to 1.4."]}, "values": {"volume_Å3_per_atom": 16.67, "density_g_per_cm3": 7.59, "formation_energy_eV_per_atom": -1.269, "band_gap_eV": 1.41, "least_direct_gap_eV": 1.47, "magnetic_order": "antiferromagnetic", "net_spin_moment_μB_per_formula_unit": 0.0, "largest_atomic_spin_moment_μB": 2.43}, "structure": {"cell": {"a": 13.323, "c": 5.258}, "sites": [["Pb", "8e", -0.003, 0.3241, 0.2064], ["Pb", "8e", 0.0784, 0.1289, 0.755], ["Mn", "8e", 0.1976, 0.7741, 0.7647], ["O", "8e", 0.0635, 0.7769, 0.8982], ["O", "8e", 0.0872, 0.1892, 0.3417], ["O", "8e", 0.1481, 0.7223, 0.4403], ["O", "8e", 0.1754, 0.2581, 0.9242]], "relaxed_in": "RPBE", "starting_structure": "a measured one from the Crystallography Open Database", "before_relaxation": {"space_group": "P-42_1c", "cell": {"a": 12.773, "c": 5.142}, "sites": [["Pb", "8e", 0.007, 0.3308, 0.2039], ["Pb", "8e", 0.0776, 0.1221, 0.7563], ["Mn", "8e", 0.1959, 0.7719, 0.7633], ["O", "8e", 0.055, 0.772, 0.928], ["O", "8e", 0.082, 0.186, 0.38], ["O", "8e", 0.138, 0.713, 0.445], ["O", "8e", 0.165, 0.251, 0.945]]}}, "measured": ["Measured at an unlisted temperature: a = 12.773 Å and c = 5.142 Å (Teichert and Müller-Buschbaum, Zeitschrift für anorganische und allgemeine Chemie, 1991; COD 2002499). The relaxed volume is 11.2% larger. In the measured cell, the relaxed fractional coordinates put every atom within 0.22 Å of its measured place."], "notes_on_the_results": {"notes": ["Relaxed Pb₂MnO₄: space group P-42_1c, 56 atoms in the primitive cell, 16.67 Å³ per atom, 7.59 g/cm³", "Neighbours: Pb1 has 4 O (3 at 2.26 to 2.37 and 1 at 2.94 Å) [PbO₃ trigonal pyramid; 1 more O at 3.26 Å]. Pb2 has 5 O (3 at 2.32 to 2.39 and 2 at 2.79 to 2.86 Å) [2 more O at 3.19 to 3.28 Å]. Mn has 6 O at 1.92 to 1.97 Å [MnO₆ octahedron, angles 79 to 100°]. O1 has 1 Mn at 1.92 Å and 3 Pb (1 at 2.26, 1 at 2.39 and 1 at 2.79 Å). O2 has 1 Mn at 1.93 Å and 2 Pb at 2.28 and 2.32 Å. O3 and O4 have 2 Mn at 1.94 to 1.97 Å (100 to 101° apart) and 2 Pb (1 at 2.33 to 2.37 and 1 at 2.86 to 2.94 Å). The shortest Mn–Mn distance is 3.00 Å, Pb–Mn 3.33 Å and Pb–Pb 3.68 Å.", "DFT ends in this structure both from the starting structure and from a learned potential's guess.", "Formation energy: −1.269 eV per atom, from fcc Pb (space group Fm-3m), α-Mn (space group I-43m, taken as ferrimagnetic, unlike the real metal) and O₂ molecules.", "Magnetism: antiferromagnetic, with no net moment. Spins are opposed in all of the Mn–Mn pairs at 3.00 Å. The spins form alternating (001) layers, 2.6 Å apart. The moments within atomic spheres, whose radii are about 0.4 of each atom's shortest bond and so grow with it, are Mn ±2.43 μB.", "This is the lowest state found from 29 collinear starts. On the structure relaxed from parallel spins, rougher runs with fewer k-points give the states these energies in meV per Mn, by the share of Mn–Mn pairs that are opposed: this order (all at 3.00 Å, all at 6.17 Å and none at 6.70 Å), −9.5; all at 3.00 Å, half at 6.17 Å and half at 6.70 Å, −9.3; all at 3.00 Å, none at 6.17 Å and all at 6.70 Å, −7.9; 3/4 at 3.00 Å, half at 6.17 Å and 3/4 at 6.70 Å, −7.7; parallel, 0. With each relaxed and with the full k-points, this state lies 11.2 meV per Mn below parallel spins. The list leaves out further states, from −7.6 up.", "Band gap (RPBE): 1.41 eV, indirect, from Γ to a point near k = (0, 0, 0.37). The least direct gap is 1.47 eV, at a point near k = (0, 0, 0.37). Spin–orbit coupling, which is left out, may narrow this gap. In our tests on 186 insulators with lead, pooled over methods from PBE and r²SCAN to hybrids and G₀W₀, it took 0.3 eV off the gap in the median, and up to 1.4. Here k is in the reciprocal axes of the conventional cell."]}, "run_times": {"this_calculation": ["The learned potential PET-OMat, first guess at the structure, which DFT may not use (56 atoms): 12 s on 4 vCPUs (AMD EPYC).", "RPBE single point, 7 runs (56 atoms): from 59 s (8 k-points, light settings) to 5.9 min (12 k-points, spin-polarised) on 4 vCPUs (Intel Xeon), summing to 17 min.", "RPBE single point, 26 runs (spin-polarised): from 13 s (56 atoms, 8 k-points, light settings) to 4.7 min (56 atoms, 63 k-points) on 16 vCPUs, summing to 16 min.", "RPBE relaxation, 4 runs (56 atoms, 12 k-points, spin-polarised): from 57 s (7 steps) to 2.1 min (6 steps) on 16 vCPUs (AMD EPYC), summing to 5.3 min.", "RPBE single point with band energies, 3 runs (56 atoms, 63 k-points, spin-polarised): from 2.1 min (bands at 22 k-points) to 2.7 min (bands at 51 k-points) on 16 vCPUs, summing to 7.5 min.", "Together these used 8.9 vCPU-hours."]}}